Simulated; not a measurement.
{"solid": "Pt3Al", "about": "A crystal that was tested as a rival to conductors in their atomic layer deposition. It may be unstable, or no solid at these temperatures. It was relaxed from 3 structures of databases, of which the lowest goes on, with no shaking. No other forms were searched, so this needn't be the lowest or the usual one.", "method": "Plane-wave PAW DFT, with no Hubbard U or spin–orbit coupling. rev-vdW-DF2 made the structures, and the other functionals are single points on those. Each energy had a search for lower electronic states, and is extrapolated to no smearing. optB88-vdW is close kin to rev-vdW-DF2, so their agreement shows little, and RPBE has no dispersion, which leaves layered and molecular crystals strained or unbound. Every functional's thermal terms come from rev-vdW-DF2's harmonic phonons (by phonopy), at a fixed volume, with no electronic, magnetic or configurational entropy. Melting, sublimation and other changes of phase are ignored.", "lab_check": "Against 26 measured enthalpies of formation of silicides and aluminides, the mean absolute error was 0.032 eV an atom (5.9% of the mean size) in rev-vdW-DF2, 0.046 (8.6%) in r²SCAN+rVV10, 0.049 (9.1%) in optB88-vdW and 0.026 (4.8%) in RPBE. In rev-vdW-DF2, 226 differences between them of over 0.1 eV an atom (0.29 on average) were 15% off, and 100% had the right sign. So rev-vdW-DF2 met our pass mark (0.07 eV an atom and 15%, with differences under 50% off and 85% right in sign). Other solids weren't checked.", "formation_in_eV_an_atom": {"from": "solid Pt and solid Al", "static_energy": {"rev-vdW-DF2": -0.697, "r²SCAN+rVV10": -0.726, "optB88-vdW": -0.703, "RPBE": -0.69}, "agreement_on_that": "The methods agree on the sign, and range over 0.04 eV an atom, or 5% of their mean.", "enthalpy_at_298_K": {"rev-vdW-DF2": -0.697, "r²SCAN+rVV10": -0.725, "optB88-vdW": -0.702, "RPBE": -0.689}, "free_energy_at_200_°C": {"rev-vdW-DF2": -0.689, "r²SCAN+rVV10": -0.718, "optB88-vdW": -0.695, "RPBE": -0.682}, "free_energy_at_300_°C": {"rev-vdW-DF2": -0.688, "r²SCAN+rVV10": -0.716, "optB88-vdW": -0.693, "RPBE": -0.68}, "free_energy_at_400_°C": {"rev-vdW-DF2": -0.686, "r²SCAN+rVV10": -0.714, "optB88-vdW": -0.691, "RPBE": -0.678}}, "in_rev-vdW-DF2": {"space_group": "P4/mbm (127)", "volume_in_Å³_an_atom": 14.93, "shortest_distances_in_Å": {"Al–Pt": 2.551, "Pt–Pt": 2.754}, "structure": {"cell": {"a_Å": 5.493, "b_Å": 5.493, "c_Å": 7.917, "alpha": 90.0, "beta": 90.0, "gamma": 90.0}, "fractional_positions": "Al 0.5000 0.0000 0.2379; Al 0.0000 0.5000 0.7621; Al 0.0000 0.5000 0.2379; Al 0.5000 0.0000 0.7621; Pt 0.2317 0.7317 0.0000; Pt 0.0000 0.0000 0.2537; Pt 0.6910 0.1910 0.5000; Pt 0.1910 0.3090 0.5000; Pt 0.7683 0.2683 0.0000; Pt 0.8090 0.6910 0.5000; Pt 0.3090 0.8090 0.5000; Pt 0.7317 0.7683 0.0000; Pt 0.5000 0.5000 0.2537; Pt 0.0000 0.0000 0.7463; Pt 0.2683 0.2317 0.0000; Pt 0.5000 0.5000 0.7463"}, "other_forms": [{"space_group": "I4/mcm (140)", "higher_by_eV_an_atom": 0.002}, {"space_group": "Pm-3m (221)", "higher_by_eV_an_atom": 0.019}], "phonons": {"atoms_in_the_supercell": 64, "highest_in_cm⁻¹_with_no_LO–TO_splitting": 331, "zero_point_energy_in_eV_an_atom": 0.028, "entropy_at_298_K_in_J/K_a_mole_of_formula_units": 147.8}}, "run_times": ["rev-vdW-DF2 relaxation of a crystal, 3 runs (4 to 16 atoms): 5 to 13 s each on 16 vCPUs (AMD EPYC).", "rev-vdW-DF2 single point, with a search for lower electronic states, 3 runs (4 to 16 atoms): 7 to 27 s each on 16 vCPUs (AMD EPYC).", "r²SCAN+rVV10 single point, with a search for lower electronic states (16 atoms): 39 s on 16 vCPUs (AMD EPYC).", "optB88-vdW single point, with a search for lower electronic states (16 atoms): 19 s on 16 vCPUs (AMD EPYC).", "RPBE single point, with a search for lower electronic states (16 atoms): 20 s on 16 vCPUs (AMD EPYC).", "rev-vdW-DF2 forces for phonopy's finite displacements, in the DFT code (64 atoms): 249 s on 16 vCPUs (AMD EPYC)."]}